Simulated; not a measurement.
{"step": "SiH3CH3* → SiH2CH3* + H*", "covered_by": "(Cp)*, 3 in the cell, or 1.9 a nm²", "abbreviations": {"Cp": "cyclopentadienyl, C5H5"}, "face": "CoSi(100)", "about": "Part of a network of reactions for the thermal atomic layer deposition of CoSi on itself. The slab was cut from the crystal at rev-vdW-DF2's lattice (a = 4.419 Å), and is 7.5 Å thick, with its lowest 50% of atoms held and Co and Si outermost. In rev-vdW-DF2 it had the lowest surface energy, by only 1 to 3%, of 29 endings of 6 low-index faces that aren't polar, each in its smallest cell, at chemical potentials midway between those of the film's equilibria with its two neighbouring solids. In rev-vdW-DF2's tests of this slab with Cl, CO and an adatom, a finer k-mesh than the energies' moved an energy of adsorption by up to 0.008 eV (0.5%), a wider cell (where the site was the same) by 0.005 eV (0.3%), and more held layers by 0.01 eV (0.7%), where the percentages are of those energies' mean size. The clean slab has no moment in rev-vdW-DF2, but r²SCAN+rVV10 has a magnetic state that is 20 meV an atom lower, which isn't used.", "method": "Plane-wave PAW DFT in our DFT code. rev-vdW-DF2 made the structures and vibrations, from starts that learned potentials proposed, and r²SCAN+rVV10, optB88-vdW and RPBE are single points on those structures. optB88-vdW is close kin to rev-vdW-DF2, so their agreement shows little. RPBE has no dispersion, so it binds large fragments too weakly, to the slab and to each other. A star marks what is adsorbed. Energies are electronic, with no zero-point energy unless they say so. PET-MAD ran with D3 dispersion. The slab is Co64Si64, with its lowest 64 atoms held, in a cell of 1.56 nm² by 25 Å, with a dipole correction. Its k-mesh is 2×2 shifted for structures and 2×2 shifted for energies, which are extrapolated from a Gaussian smearing of 0.2 eV. Each energy had a search for lower electronic states. rev-vdW-DF2's also tested for a magnet, and the other methods have spin only where it found one. In a bond or a structure the slab's atoms are marked (s) and the layer's (l), and z is from the slab's highest atom under the layer alone. Atoms count as bonded within 1.22 times the sum of their covalent radii plus 0.1 Å, and hollows of different stacking aren't told apart. Wavenumbers are with the slab held still, so by the reduced mass the stretch of a bond to one of its atoms is too low, by up to about half where that atom is much the lighter. The layer is held still too, so the stretch of a heavy atom's bond to one of its light atoms can be several times too low. The layer's copies are spectators, and whatever the equation names is added to them. Every structure has that same count, which stay whole on the slab but are arranged anew, and its energy is taken against the layer alone, as its own search arranged it, which needn't be the lowest way. What is added can squeeze the spectators into the rest of a small cell, which can cost more than on a wide face at this coverage. Only a metal atom that is added, bare or in a complex, may bond to spectators, and not if one of its ligands is their like. Any other bond to one counts as another species, and so as another step. Whether such a layer would form, or last at a process's temperature, isn't tested here. Each reactant and product is at its lowest found, in a cell of its own with the whole layer. But SiH3CH3* was sought by landing the free molecule, so a lower form may lie behind a barrier. A path may pass through such a form, and the values still count from the given one.", "the_layer_alone_in_rev-vdW-DF2": {"copies_by_their_bonds": {"C to 1 Co (×2); C to 1 Si": 3}}, "search": "The learned potential PET-MAD began 18 scans and 40 guesses with the bonds half made, tried tops in 64 further arrangements of the spectators, and refined the lowest. DFT tried 3 of its lowest paths, and a lower one may exist. Moves between sites, of the spectators too, are taken to be faster than the step.", "known_errors": ["Against 15 barriers of small molecules on Ru, Rh, Ir and NiAl, derived from measurements (three are those of functionals that match molecular beams, one of them RPBE), the mean absolute error was 0.41 eV (46% of the mean size) in rev-vdW-DF2, 0.50 (55%) in r²SCAN+rVV10, 0.35 (39%) in optB88-vdW and 0.16 (18%) in RPBE. On average rev-vdW-DF2 put the 7 from the gas 0.56 eV (77%) too low, the 5 splittings on the surface 0.29 eV (31%) too low and the 3 recombinations 0.28 eV (22%) too high. In rev-vdW-DF2, 29 differences between them of over 0.2 eV (0.87 on average) were 58% off, and 86% had the right sign. So rev-vdW-DF2 missed our pass mark (0.2 eV and 25%, with differences under 50% off and 85% right in sign). RPBE met it. Trends between faces are barely tested. No measured case had a halogen, a precursor or a large ligand, or was on Mo or a silicide.", "That check is of clean faces. Among spectators only two values were checked, water's binding among O on Ru and CO's barrier to burning among O on Rh (with 0.44 of a layer, against the measured 0.5), and the mean absolute error was 0.18 eV (20% of the mean size) in rev-vdW-DF2, 0.33 (37%) in r²SCAN+rVV10, 0.18 (21%) in optB88-vdW and 0.27 (30%) in RPBE. These are too few for a pass.", "A lower arrangement may exist. A fragment that is no step's reactant has seldom had such a start.", "Of 161 random states and tops on covered faces, a search twice as long from another seed found one lower by over 0.1 eV for 29 (18%), by 1.12 eV at most, and only a higher one for 25. It found one for 1 of the 2 that had none.", "In 14 random cases with no spin in the narrower cells, VASP's r²SCAN+rVV10 gave the saddles' heights over their two ends within 0.008 eV of this program's on average (1.0% of their mean size), and 0.04 eV at worst."], "outcome": "The top is a saddle that was converged on DFT's forces, with a negative curvature along its mode. DFT relaxations from its two sides gave the structures before and after it. Those could stop at 0.05 eV/Å, so either may be a shelf and no true minimum.", "top_above_the_reactants_eV": {"covered": {"rev-vdW-DF2": 0.15, "r²SCAN+rVV10": 0.15, "optB88-vdW": 0.21, "RPBE": 0.19, "range": "0.06 eV, 34% of their mean size (0.06 eV without RPBE)"}, "clean": {"rev-vdW-DF2": 0.2, "r²SCAN+rVV10": 0.23, "optB88-vdW": 0.23, "RPBE": 0.22}}, "top_above_the_free_molecule_eV": {"covered": {"rev-vdW-DF2": -1.07, "r²SCAN+rVV10": -1.28, "optB88-vdW": -0.96, "RPBE": -0.27, "range": "1.01 eV, 113% of their mean size (0.32 eV without RPBE)", "signs": "agree"}, "clean": {"rev-vdW-DF2": -1.01, "r²SCAN+rVV10": -1.25, "optB88-vdW": -0.88, "RPBE": -0.3}}, "top_above_the_products_eV": {"covered": {"rev-vdW-DF2": 0.5, "r²SCAN+rVV10": 0.57, "optB88-vdW": 0.47, "RPBE": 0.37, "range": "0.20 eV, 42% of their mean size (0.10 eV without RPBE)"}, "clean": {"rev-vdW-DF2": 0.48, "r²SCAN+rVV10": 0.54, "optB88-vdW": 0.41, "RPBE": 0.39}}, "reaction_energy_eV": {"covered": {"rev-vdW-DF2": -0.35, "r²SCAN+rVV10": -0.43, "optB88-vdW": -0.26, "RPBE": -0.17, "range": "0.26 eV, 86% of their mean size (0.17 eV without RPBE)", "signs": "agree"}, "clean": {"rev-vdW-DF2": -0.27, "r²SCAN+rVV10": -0.32, "optB88-vdW": -0.18, "RPBE": -0.16}}, "rise_of_the_top_from_the_clean_face_eV": {"rev-vdW-DF2": -0.06, "r²SCAN+rVV10": -0.03, "optB88-vdW": -0.08, "RPBE": 0.03, "range": "0.11 eV, of values near zero (0.05 eV without RPBE)", "signs": "too near zero to tell"}, "entrance": "PET-MAD pressed the molecule through the layer onto the slab and lifted it off in several ways, and DFT relaxed only the highest point of the lowest one or two, with the height of its centre held and springs that keep its bonds from stretching far, which can raise it. A point whose layer then moved by over 0.8 Å is passed over, so the easiest way in may be lower. It lay 3.7 Å from the slab, and at -0.24 eV against the free molecule in rev-vdW-DF2. So no clear barrier over the gas was seen, but the potential may hide one further in.", "rates": {"about": "By transition-state theory, at kT/h over the highest in free energy of the top and the two sides, with no tunnelling, diffusion or count of equivalent paths. Where two fragments meet, a constant is per site, and is to be multiplied by both coverages. The adsorbate's atoms vibrate harmonically on a rigid slab, with imaginary modes and those under 50 cm⁻¹ raised to that, which understates the entropy of what is loosely bound. They leave out the layer's own vibrations and the entropy of its arrangements.", "°C": [200, 300, 400], "forward": {"rev-vdW-DF2_zero_point_change_to_the_top_eV": -0.08, "rev-vdW-DF2_prefactor_over_the_top_at_300_°C_per_s": "5.5e+12", "log10_rate_constant_per_s": {"rev-vdW-DF2": [11.9, 12.1, 12.2], "r²SCAN+rVV10": [11.9, 12.1, 12.3], "optB88-vdW": [11.3, 11.6, 11.8], "RPBE": [11.4, 11.7, 11.9], "range": [0.6, 0.5, 0.5], "range_without_RPBE": [0.6, 0.5, 0.5]}}, "backward": {"rev-vdW-DF2_zero_point_change_to_the_top_eV": -0.03, "rev-vdW-DF2_prefactor_over_the_top_at_300_°C_per_s": "1.1e+13", "log10_rate_constant_per_s": {"rev-vdW-DF2": [8.0, 8.9, 9.6], "r²SCAN+rVV10": [7.3, 8.3, 9.0], "optB88-vdW": [8.3, 9.2, 9.8], "RPBE": [9.4, 10.1, 10.6], "range": [2.1, 1.8, 1.6], "range_without_RPBE": [1.0, 0.9, 0.8]}}, "from_the_gas": {"about": "Of an ideal gas that is trapped at every collision, and then either leaves or takes this step, on 15 sites a nm². It assumes a free way to where the path begins, which may be a ready hole in the layer, so the real chance may be orders of magnitude lower.", "collisions_per_site_and_s_at_10_Pa": [12000.0, 11000.0, 10000.0], "log10_chance_per_collision_if_the_way_in_is_free": {"rev-vdW-DF2": [0.0, 0.0, 0.0], "r²SCAN+rVV10": [0.0, 0.0, 0.0], "optB88-vdW": [0.0, 0.0, 0.0], "RPBE": [-0.3, -0.6, -0.9], "range": [0.3, 0.6, 0.9], "range_without_RPBE": [0.0, 0.0, 0.0]}}}, "in_rev-vdW-DF2": {"apart": {"SiH3CH3*": "Si to 1 Co and 1 Si; H to 1 Co", "SiH2CH3*": "Si to 2 Co and 2 Si; H to 1 Co", "H*": "H to 1 Co"}, "along_the_path": {"before": {"eV_against_the_top_on_the_structures_mesh": -0.17, "parting_Si5–H7_Å": 1.79, "bonded": "Si to 1 Co and 1 Si; H to 1 Co; H to 1 Si"}, "top": {"eV_against_the_top_on_the_structures_mesh": 0.0, "parting_Si5–H7_Å": 2.5, "bonded": "Si to 1 Co and 1 Si; H to 1 Co; H to 1 Si"}, "after": {"eV_against_the_top_on_the_structures_mesh": -0.02, "parting_Si5–H7_Å": 2.76, "bonded": "Si to 1 Co and 1 Si; H to 2 Co; H to 1 Si"}}, "at_the_top": {"bonds_to_the_slab_Å": {"Si5–Co(s)": [2.21], "Si5–Si(s)": [2.58], "H7–Co(s)": [1.54], "H8–Si(s)": [1.8]}, "own_bonds_Å": {"C1–H2": 1.1, "C1–H3": 1.1, "C1–H4": 1.1, "C1–Si5": 1.89, "Si5–H6": 1.51, "Si5–H8": 1.64}, "bader_charge_e": -0.24, "bader_charges_e": {"C1": -0.7, "H2": 0.01, "H3": 0.01, "H4": 0.01, "Si5": 1.93, "H6": -0.65, "H7": -0.18, "H8": -0.68}, "work_function_eV": {"the_layer_alone": 4.33, "with_it": 4.24}, "wavenumbers_cm-1": "434i 51 86 151 173 208 281 333 455 630 671 696 793 855 1060 1216 1395 1395 1444 1713 2068 2914 2988 3017", "to_the_nearest_spectators_Å": ["H7–H(l) 2.59", "H6–H(l) 2.60", "H3–H(l) 4.10"], "structure_Å": "C1 0.00 0.00 3.01; H2 0.91 -0.55 3.29; H3 -0.64 -0.69 2.44; H4 -0.53 0.30 3.93; Si5 0.46 1.48 1.94; H6 0.96 2.60 2.81; H7 2.62 1.30 0.70; H8 -1.04 2.11 1.71; Si(s) -0.92 2.31 -0.08; Co(s) 1.30 1.25 -0.10; H(l) 4.51 1.74 2.41; H(l) 0.07 5.04 2.70; H(l) -4.40 -2.29 2.71"}}, "notes": ["Some of the clean face's values are from a cell of another width."], "doubts": ["Some of these results are doubtful; see the notes after them."], "notes_on_the_results": {"doubts": ["On PET-MAD 9 of 56 starts of SiH3CH3* broke up, so it may split where it reaches the slab, as most of those starts put it in a ready hole in the layer. Its state is only the lowest that stayed whole.", "On PET-MAD 10 of 40 starts of SiH3CH3* on the clean face broke up, so it may split as it lands. Its state is only the lowest that stayed whole."]}, "run_times": ["a search for a fragment's layers with the learned potential PET-MAD (228 atoms): 5,561 s on 16 vCPUs (AMD EPYC).", "anneals by molecular dynamics, and relaxations with a learned potential, and not DFT (158 atoms): 165 s on one shared H100.", "relaxations with a learned potential, and not DFT (158 atoms): 2 s on one shared H100.", "rev-vdW-DF2 relaxation of a slab in our DFT code, 4 runs (158 atoms): 248 to 273 s each on 16 vCPUs (AMD EPYC).", "rev-vdW-DF2 single point on a slab in our DFT code, with a search for lower electronic states, 3 runs (158 to 166 atoms): 77 to 3,293 s each on 16 vCPUs (AMD EPYC, Intel Xeon).", "a search for a fragment's poses with the learned potential PET-MAD (136 atoms): 539 s on 16 vCPUs (Intel Xeon).", "a search for a step's saddles with the learned potential PET-MAD, 2 runs (136 to 166 atoms): 1,588 to 1,622 s each on 16 vCPUs (AMD EPYC).", "a search for a fragment's poses among spectators with the learned potential PET-MAD (166 atoms): 1,182 s on 16 vCPUs (AMD EPYC).", "rev-vdW-DF2 search for a saddle and its ends in our DFT code, with the learned potential PET-MAD choosing the steps (166 atoms): 1,188 s on 16 vCPUs (AMD EPYC).", "r²SCAN+rVV10 single point on a slab in our DFT code, with a search for lower electronic states, 2 runs (158 to 166 atoms): 296 to 745 s each on 16 vCPUs (AMD EPYC, Intel Xeon).", "optB88-vdW single point on a slab in our DFT code, with a search for lower electronic states, 2 runs (158 to 166 atoms): 69 to 79 s each on 16 vCPUs (AMD EPYC).", "RPBE single point on a slab in our DFT code, with a search for lower electronic states, 2 runs (158 to 166 atoms): 49 to 244 s each on 16 vCPUs (AMD EPYC, Intel Xeon).", "rev-vdW-DF2 force constants of an adsorbate by finite differences in our DFT code, 2 runs (166 atoms): 694 to 1,089 s each on 16 vCPUs (AMD EPYC, Intel Xeon)."]}